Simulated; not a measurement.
{"formula": "SrCaCuAl", "space_group": "R3m", "property": "electric field gradients and quadrupole couplings", "method": {"name": "r²SCAN+rVV10", "program": "dft", "known_error": "These runs use the DFT code's usual PAW data, as the ground state did."}, "notes": ["The gradients are for atoms at rest. Vzz is the tensor's principal value of largest size. A coupling is the size of eQVzz/h, for the isotope's tabulated quadrupole moment Q (Stone, IAEA, INDC(NDS)-0833, 2021).", "The gradients are those of the magnetic state, whose order, uneven filling of the orbitals or slight distortion can give a site a gradient or an asymmetry that the structure's symmetry forbids. Where it makes a site's atoms differ, the largest is given. An NQR line leaves out the hyperfine field of that order, which would split it."], "caution": "Some of these results are doubtful; see the notes after them.", "values": {"sites": {"Sr": {"Vzz_1e21_V_per_m2": -0.8, "asymmetry": 0.0, "isotope": "87Sr", "quadrupole_coupling_size_MHz": 5.87, "highest_NQR_line_MHz": 0.978}, "Ca": {"Vzz_1e21_V_per_m2": 0.79, "asymmetry": 0.0, "isotope": "43Ca", "quadrupole_coupling_size_MHz": 0.777, "highest_NQR_line_MHz": 0.166}, "Cu": {"Vzz_1e21_V_per_m2": 4.88, "asymmetry": 0.0, "Vzz_axis": "along c", "isotope": "63Cu", "quadrupole_coupling_size_MHz": 25.9, "highest_NQR_line_MHz": 13.0}, "Al": {"Vzz_1e21_V_per_m2": 2.54, "asymmetry": 0.0, "isotope": "27Al", "quadrupole_coupling_size_MHz": 9.0, "highest_NQR_line_MHz": 2.7}}}, "structure": {"cell": {"a": 4.339, "c": 22.881}, "sites": [["Sr", "3a", 0, 0, 0], ["Ca", "3a", 0, 0, 0.1757], ["Cu", "3a", 0, 0, 0.4276], ["Al", "3a", 0, 0, 0.7606]], "relaxed_in": "r²SCAN+rVV10", "starting_structure": "a calculated one from the Alexandria database"}, "ground_state": {"method": "r²SCAN+rVV10", "program": "dft", "energy_above_hull_meV_per_atom": 80, "magnetic_order": "ferromagnetic", "kind_of_order_is_decided_in_this_method": false}, "notes_on_the_results": {"notes": ["At Sr, Ca and Al, a coarser mesh of k-points may change the gradient by up to a quarter, or by 0.04 × 10²¹ V/m² where it is small.", "The remaining notes are on the crystal's structure and ground state.", "The magnetic order is undecided, since no order with opposed spins was tried. DFT often gives a metal weak moments that the real one lacks, so this one's may not be real."]}, "run_times": {"this_property": ["r²SCAN+rVV10 single point with electric field gradients (4 atoms, 8,788 k-points, spin-polarised): 11 min on 16 vCPUs (Intel Xeon).", "r²SCAN+rVV10 single point with electric field gradients on a coarser k-mesh as a check (4 atoms, 4,000 k-points, spin-polarised): 8.0 min on 4 vCPUs (Intel Xeon).", "Together these used 3.5 vCPU-hours."]}}